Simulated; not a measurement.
{"formula": "ScZrFeSi2", "space_group": "C2/m", "property": "altermagnetism and spin splitting", "method": {"name": "r²SCAN", "program": "dft", "known_error": "Its classing of a given order agreed with a second analysis for all 137 antiferromagnets in our tests, so it is as sure as the calculated order and structure."}, "notes": ["In the calculated order, spins are opposed in half of the Fe–Fe pairs at 3.02 Å and in all at 3.91 Å. The real crystal's pattern can be another.", "The remaining notes are on the crystal's structure and ground state.", "r²SCAN puts the magnetic metals Cr, Fe and Co too low in energy beside many of their compounds, so one that has been made can seem unstable, most of all where that element is among its competing phases.", "r²SCAN can give a metal moments that are too large, or that the real one lacks, and can choose the wrong order."], "caution": "The crystal's structure or ground state is in some doubt; see the notes after the results.", "structure": {"cell": {"a": 9.93, "b": 3.915, "c": 9.53, "beta": 118.38}, "sites": [["Sc", "4i", 0.0013, 0, 0.1748], ["Zr", "4i", 0.1878, 0, 0.6033], ["Fe", "4i", 0.2782, 0, 0.1316], ["Si", "4i", 0.3567, 0, 0.9329], ["Si", "4i", 0.4866, 0, 0.6215]], "relaxed_in": "r²SCAN", "starting_structure": "a calculated one from the Open Quantum Materials Database"}, "values": {"is_altermagnet": false, "largest_spin_moment_within_a_sphere_μB": 2.0}, "ground_state": {"method": "r²SCAN", "program": "dft", "energy_above_hull_meV_per_atom": 10, "magnetic_order": "antiferromagnetic"}, "notes_on_the_results": {"notes": ["It isn't an altermagnet, since a translation takes one spin's atoms to the other's, which makes the two spins' bands the same at every k-point. None of the orders that were searched is one.", "The remaining notes are on the crystal's structure and ground state.", "In its magnetic order, a distortion strains the crystal by up to 0.3% and shifts atoms by up to 0.02 Å, which is averaged out in the structure that is given."]}}